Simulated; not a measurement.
{"film": "amorphous In–Ga–Zn oxide (In:Ga:Zn = 4:1:1)", "defect": "one added H", "method": "Plane-wave PAW DFT in VASP 6.6.1, with the potentials In_d, Ga_d_GW, Zn, O and H, at 450 eV, in a periodic amorphous cell of about 72 metal atoms, made self-consistent at the one k-point (¼, ¼, ¼). Each run begins with a rough one in PBEsol, which in a charged cell gives a BRMIX warning, as it starts from neutral atoms. Every run is a single point at a structure that r²SCAN relaxed in our DFT code, in a cell that a learned potential had quenched. A defect's structure is a minimum from a search about one site. It needn't be the lowest there, nor its charge the stable one. The cell has one defect for about 100 O, and a uniform background cancels any charge. Its O are matched to the perfect film's by the least movement, which also names any vacant site, and a distance from the defect is from the nearest of that site and its H. r²SCAN and LAK are meta-GGAs, and HSE06 is a screened hybrid. A quadrupole coupling, as NMR sees it, is C_Q = eQV_zz/h, where V_zz is the largest principal value in size of the electric field gradient at the nucleus, with the atoms at rest and no spin. η is that tensor's asymmetry, from 0 to 1, and near 1 the sign of C_Q means little. Q is 2.85783 for ²H, −25.58 for ¹⁷O, 772 for ¹¹⁵In, 107 for ⁷¹Ga and 122 for ⁶⁷Zn, in mb (Pyykkö, Mol. Phys. 116, 1328, 2018), the last good to 8%. The cores are frozen, so their polarisation is left out. The atoms described are any H, any hydroxyl's O, the nearest metal to any H on metal and, where electrons are trapped, the nearby metal or pair of metals whose spheres gain most s electrons in r²SCAN. Beside an H, those must also match the metals that hold the electrons in our DFT code. If that leaves no O or no metal, the most changed one is added, which is that within 4 Å whose 1s level the defect moves most, up or down. In, Ga and Zn count as bonded to O within 2.65, 2.35 and 2.5 Å, and to H within 2.45, 2.2 and 2.25, and H to O within 1.3.", "film's_making": "The film is modelled by 7 cubic, periodic and stoichiometric cells of 174 atoms, with no surface and no hydrogen of their own. A learned potential cooled each from a melt, at 10 K/ps from 1,900 to 700 K, at no pressure. 1 more of this film's cells was dropped for beginning to crystallise. r²SCAN relaxed the cells to zero pressure, though a cube keeps a shear stress of about 1 GPa, and aged them: it put a vacancy (neutral, and +2) or a proton at each O, or a hydride beside each metal atom, relaxed, undid that and relaxed again, and kept any form that was over 0.04 eV lower with no O–O or metal–metal bond. A wider search can still find lower ones. A sputtered or ALD film isn't made so, and its structure may differ.", "known_errors": "Against PySCF's r²SCAN with all electrons in 11 small molecules, the gradients at In, Ga and Zn were on average 10 to 12% too small with the usual potentials, and 2 to 4% with semicore ones, which free the next s and p shells. With either they were about 4% too small at O, and 3% too large at H. In four cells of amorphous InGaZnO₄, semicore potentials raised In's by 10%, Ga's by 9% and Zn's by 4%. No value here is corrected for that. In five defects' cells with the usual potentials, a cutoff of 600 eV or four k-points moved an element's in r²SCAN by under 1% on average. No larger cell was tried, and no second code has repeated a film.", "lab_check": "Against seven measured couplings of Zn, Ga and O in crystalline oxides and hydroxides, r²SCAN's median miss was 20%, which misses our bar of 15%, LAK's 20% and HSE06's 18%. r²SCAN's were 20 to 26% too small at three Ga, 43% at the one Zn, and up to 17% too large at three O. With semicore potentials, which we tried afterwards, its median miss was 18%. We found none at In or H, or in a film.", "series": "Quadrupole couplings: added H atoms in amorphous In–Ga–Zn oxide (In:Ga:Zn = 4:1:1)", "cell": {"name": "cell 2, site 167", "atoms_with_no_defect": "In48 Ga12 Zn12 O102", "side_Å": 13.23, "film's_density_g/cm³": 6.37}, "charge": "+1", "hydrogen_is": "a hydroxyl", "atoms_within_4_Å_of_the_defect_or_described_below,_by_their_numbers_in_this_cell,_xyz_in_Å": "H 174: 0.00 0.00 0.00; O 127: 0.85 -0.33 0.34; O 89: 0.20 2.35 -0.22; Ga 57: 0.50 -1.41 1.94; In 42: 2.10 1.65 0.13; O 145: -2.24 1.43 0.31; O 167: -0.67 0.57 -2.55; In 21: 2.05 -0.99 -1.48; Ga 56: -1.76 1.69 -1.48; O 109: -0.90 -0.63 2.79; O 125: 0.42 -2.11 -2.13; Ga 55: -1.04 2.57 1.34; O 122: -0.21 -2.91 1.14; O 105: 2.35 1.03 -1.94; O 111: -2.50 -1.73 -1.27; In 45: -0.90 -3.08 -0.89; O 151: 0.40 2.15 2.59; O 124: 3.58 0.46 0.90; Zn 71: -2.40 -1.70 2.35; O 101: 2.09 -1.45 2.83; In 39: -3.89 -0.26 -0.45", "nuclei": [{"nucleus": "²H of atom 174", "is": "a hydroxyl's H", "neighbours_(and_how_many_O_each_metal_has)": "nearest O at 0.972 and 2.37 Å; its O has Ga at 1.96 Å (4 O), In at 2.28 Å (5 O), In at 2.35 Å (5 O)", "C_Q_MHz": {"r²SCAN": 0.283, "LAK": 0.283, "HSE06": 0.284}, "η": {"r²SCAN": 0.05, "LAK": 0.05, "HSE06": 0.05}}, {"nucleus": "¹⁷O of atom 127", "is": "a hydroxyl's O", "neighbours_(and_how_many_O_each_metal_has)": "Ga at 1.96 Å (4 O), In at 2.28 Å (5 O), In at 2.35 Å (5 O); H at 0.972 Å", "from_the_defect_Å": 0.97, "in_the_perfect_film": "Ga at 1.83 Å (4 O), In at 2.10 Å (5 O), In at 2.14 Å (5 O)", "moved_from_there_Å": 0.17, "in_the_perfect_film_in_r²SCAN": {"C_Q_MHz": 4.7, "η": 0.83}, "C_Q_MHz": {"r²SCAN": -6.16, "LAK": -6.46, "HSE06": -6.11}, "η": {"r²SCAN": 0.78, "LAK": 0.7, "HSE06": 0.81}}, {"nucleus": "⁷¹Ga of atom 57", "is": "the most changed metal within 4 Å", "neighbours": "O at 1.82, 1.82, 1.84 and 1.96 Å; nearest metal Zn at 2.95 Å", "from_the_defect_Å": 2.44, "in_the_perfect_film": "O at 1.83, 1.84, 1.85 and 1.88 Å; nearest metal Zn at 2.92 Å", "moved_from_there_Å": 0.14, "in_the_perfect_film_in_r²SCAN": {"C_Q_MHz": 11.5, "η": 0.63}, "C_Q_MHz": {"r²SCAN": 23.6, "LAK": 23.8, "HSE06": 24.7}, "η": {"r²SCAN": 0.4, "LAK": 0.39, "HSE06": 0.41}}], "other_atoms_within_4_Å": {"columns": "the atom (and its neighbours), its distance from the defect in Å, C_Q in MHz in the perfect film in r²SCAN, the same here in r²SCAN, LAK and HSE06, and η here in r²SCAN", "rows": ["O 89 (In2Ga, was In2Ga2) 2.37 2.46 3.03 2.82 3.20 0.70", "In 42 (5 O) 2.67 282 376 372 395 0.80", "O 145 (InGa2Zn) 2.68 4.73 4.28 3.90 4.54 0.34", "O 167 (In2Ga) 2.70 5.26 4.87 4.55 5.10 0.05", "In 21 (5 O) 2.72 100 -130 -130 -139 0.66", "Ga 56 (4 O, was 5 O) 2.85 16.7 18.2 18.3 18.7 0.17", "O 109 (InGaZn) 3.00 5.53 5.41 5.01 5.65 0.11", "O 125 (In3) 3.03 4.41 4.74 4.36 5.04 0.52", "Ga 55 (5 O) 3.08 7.6 6.3 6.3 6.6 0.49", "O 122 (InGaZn) 3.13 3.88 4.53 4.23 4.72 0.42", "O 105 (In3Zn) 3.22 2.75 3.06 2.94 3.20 0.49", "O 111 (In4) 3.29 2.30 2.53 2.36 2.66 0.90", "In 45 (5 O) 3.33 -172 -160 -158 -169 0.49", "O 151 (InGa2) 3.39 4.18 4.52 4.17 4.74 0.71", "O 124 (In3) 3.72 -4.29 -4.91 -4.56 -5.14 0.96", "Zn 71 (3 O) 3.77 50.8 54.8 55.7 55.0 0.15", "O 101 (In2Ga) 3.80 4.38 5.04 4.65 5.34 0.35", "In 39 (6 O) 3.93 157 146 145 154 0.93"]}, "run_times": ["r²SCAN ground state, with core levels and field gradients, in VASP, 2 runs (174 to 175 atoms): 622 to 924 s each on 16 vCPUs (AMD EPYC).", "LAK ground state, with core levels and field gradients, in VASP (175 atoms): 678 s on 16 vCPUs (Intel Xeon).", "HSE06 ground state, with core levels and field gradients, in VASP (175 atoms): 3,302 s on 16 vCPUs (AMD EPYC)."]}